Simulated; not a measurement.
{"formula": "C14H14N2O4S", "space_group": "P-1", "property": "Bader charges", "method": {"name": "r²SCAN+rVV10, with Bader's analysis of the density", "program": "our DFT code", "known_error": "In our tests on over 100 crystals, our DFT code's and VASP's mean charges of an element differed by 0.01 e in the median, and by about 0.3 e at most, in perchlorates, where our DFT code's match a calculation with all the electrons."}, "notes": ["Sites are numbered by element in the order of the structure's list, and are given only where an element's atoms differ by 0.05 e or more.", "A Bader charge is not an oxidation state: in a salt it's usually smaller, and in an alloy it also counts how the atoms share the space.", "Our own script averages the atoms' charges, and gives any maximum of the density on a bond between two like atoms of a non-metal or metalloid to those atoms.", "The remaining notes are on the crystal's structure and ground state.", "In a crystal of molecules, the gap in r²SCAN+rVV10 was typically 35 to 45% narrower than by G₀W₀ in our tests."], "structure": {"cell": {"a": 6.946, "b": 9.029, "c": 11.272, "alpha": 94.58, "beta": 97.67, "gamma": 105.73}, "sites": [["C", "2i", 0.0422, 0.0988, 0.3266], ["C", "2i", 0.1055, 0.7944, 0.5163], ["C", "2i", 0.0674, 0.3325, 0.5097], ["C", "2i", 0.1156, 0.9107, 0.6086], ["C", "2i", 0.2128, 0.2273, 0.3538], ["C", "2i", 0.2089, 0.5505, 0.9337], ["C", "2i", 0.232, 0.413, 0.9741], ["C", "2i", 0.2262, 0.3448, 0.445], ["C", "2i", 0.2746, 0.8073, 0.445], ["C", "2i", 0.2345, 0.8336, 0.9687], ["C", "2i", 0.2587, 0.686, 0.0116], ["C", "2i", 0.3079, 0.4072, 0.0963], ["C", "2i", 0.3337, 0.6807, 0.1326], ["C", "2i", 0.3575, 0.5459, 0.1742], ["H", "2i", -0.032, 0.9929, 0.744], ["H", "2i", 0.0794, 0.4231, 0.5816], ["H", "2i", 0.1997, 0.9059, 1.0404], ["H", "2i", 0.1512, 0.5477, 0.8392], ["H", "2i", 0.1147, 0.8114, 0.8907], ["H", "2i", 0.2584, 0.8784, 0.3723], ["H", "2i", 0.2489, 1.0101, 0.6303], ["H", "2i", 0.2903, 0.1789, 0.0693], ["H", "2i", 0.2736, 0.6934, 0.4041], ["H", "2i", 0.3587, 0.4442, 0.4658], ["H", "2i", 0.3747, 0.786, 0.1954], ["H", "2i", 0.4214, 0.8622, 0.5012], ["H", "2i", 0.3729, 0.9012, 0.9402], ["H", "2i", 0.4199, 0.5473, 0.2676], ["O", "2i", 0.0955, 0.2885, 0.7832], ["O", "2i", 0.2002, 0.1543, 0.9142], ["O", "2i", 0.4339, 0.083, 0.2493], ["O", "2i", 0.4173, 0.6363, 0.673], ["N", "2i", 0.1726, 0.2785, 0.8854], ["N", "2i", 0.3309, 0.2712, 0.135], ["S", "2i", 0.4122, 0.2362, 0.2721]], "relaxed_in": "r²SCAN+rVV10", "starting_structure": "a measured one from the Crystallography Open Database"}, "values": {"mean_charges_e": {"C": 0.03, "H": 0.1, "O": -0.94, "N": -0.58, "S": 3.15}, "charges_of_unlike_sites_e": {"C1": -0.02, "C2": 0.01, "C3": -0.01, "C4": 0.0, "C5": -0.23, "C6": 0.0, "C7": 0.28, "C8": -0.02, "C9": -0.01, "C10": -0.01, "C11": 0.02, "C12": 0.47, "C13": -0.02, "C14": -0.01, "H1": 0.11, "H2": 0.08, "H3": 0.02, "H4": 0.12, "H5": 0.03, "H6": 0.06, "H7": 0.07, "H8": 0.52, "H9": 0.02, "H10": 0.07, "H11": 0.09, "H12": 0.02, "H13": 0.05, "H14": 0.09, "O1": -0.48, "O2": -0.54, "O3": -1.38, "O4": -1.38, "N1": 0.3, "N2": -1.47}, "mean_basin_volumes_Å3": {"C": 10.4, "H": 6.2, "O": 17.2, "N": 10.1, "S": 5.7}}, "ground_state": {"method": "r²SCAN+rVV10", "program": "our DFT code", "energy_above_hull_meV_per_atom": 306, "magnetic_order": "none"}, "notes_on_the_results": {"notes": ["The basins leave out 2% of the cell, where the density is under 0.001 electrons per bohr³.", "The remaining notes are on the crystal's structure and ground state.", "Its volume ends 8% smaller than in the measured structure from which it began. The calculation leaves out thermal and zero-point expansion."]}, "run_times": {"this_property": ["Our DFT code, r²SCAN+rVV10 single point with Bader charges (70 atoms, 72 k-points): 31 s on 16 vCPUs (AMD EPYC)."]}}